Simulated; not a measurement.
{"formula": "TiNbSbO6", "space_group": "P-1", "property": "Seebeck coefficient against doping and temperature", "of": {"carriers": "electrons"}, "method": {"name": "Boltzmann equation at a constant relaxation time, on HSE06's bands with spin–orbit coupling, as our own script fitted them to its levels and r²SCAN's", "program": "The DFT code and BoltzTraP2 26.3.1", "known_error": "In our only tests with gaps over 1 eV in r²SCAN, on three oxides and TiCoSb, whose gaps reach 2.2 eV, it fell short of all 14 measured coefficients, typically by a third. Our checks add no k-points between the lines that a note describes, so a value can occasionally be off by several times what they show, above all where many bands cross near an edge, as in a supercell."}, "notes": ["Each mass is that of one parabolic band with as many electrons and the same conductivity or Seebeck coefficient.", "The values without an axis are for grains of all orientations side by side. In so low a symmetry the axes are the conductivity's principal ones, which are found anew at each doping and temperature.", "While one sign of carrier conducts, the coefficient depends on how the relaxation time changes with energy, and not on its length. The second set of values has scattering in proportion to the density of states, which in doped crystals missed measurements by more, nearly always falling short, and sometimes had the wrong sign.", "Doping only moves the Fermi level in the static crystal's bands, which is crude at 10²¹ per cm³. Phonon drag and polarons are left out, and whether the crystal can be so doped or so heated isn't calculated.", "The remaining notes are on the crystal's structure and ground state.", "The gap in r²SCAN is typically 20 to 30% too narrow, by our tests."], "caution": "Some of these results are doubtful; see the notes after them.", "structure": {"cell": {"a": 4.847, "b": 5.523, "c": 8.641, "alpha": 91.48, "beta": 106.28, "gamma": 90.81}, "sites": [["Ti", "2i", 0.0691, 0.3227, 0.152], ["Nb", "2i", 0.4107, 0.1816, 0.848], ["Sb", "2i", 0.3011, 0.7439, 0.5014], ["O", "2i", 0.0952, 0.9237, 0.7768], ["O", "2i", 0.1754, 0.4317, 0.7751], ["O", "2i", 0.2211, 0.6531, 0.0603], ["O", "2i", 0.3397, 0.1536, 0.0622], ["O", "2i", 0.3501, 0.4164, 0.3616], ["O", "2i", 0.4852, 0.0853, 0.6358]], "relaxed_in": "r²SCAN", "starting_structure": "a calculated one from the Materials Project"}, "values": {"net_doping_per_cm3": [1e+18, 1e+19, 1e+20, 1e+21], "seebeck_coefficient_microvolt_per_K": {"300 K": [-764, -565, -368, -177], "600 K": [-820, -621, -423, -224], "900 K": [-845, -646, -448, -248]}, "seebeck_coefficient_with_scattering_by_density_of_states_microvolt_per_K": {"300 K": [-711, -513, -318, -149], "600 K": [-805, -606, -408, -216], "900 K": [-842, -644, -446, -248]}, "seebeck_coefficient_by_axis_microvolt_per_K": {"best conducting": {"300 K": [-762, -563, -366, -176], "600 K": [-818, -619, -421, -222], "900 K": [-843, -645, -446, -247]}, "second": {"300 K": [-766, -568, -371, -181], "600 K": [-824, -626, -427, -228], "900 K": [-848, -650, -451, -251]}, "third": {"300 K": [-764, -566, -368, -171], "600 K": [-816, -618, -419, -221], "900 K": [-842, -644, -446, -246]}}, "conductivity_over_relaxation_time_1e18_per_ohm_m_s": {"300 K": [0.0094, 0.094, 0.93, 8.8], "600 K": [0.0075, 0.075, 0.75, 7.1], "900 K": [0.0062, 0.062, 0.62, 6.0]}, "conductivity_over_relaxation_time_by_axis_1e18_per_ohm_m_s": {"best conducting": {"300 K": [0.013, 0.13, 1.3, 13], "600 K": [0.011, 0.11, 1.0, 10], "900 K": [0.0087, 0.087, 0.87, 8.3]}, "second": {"300 K": [0.0096, 0.095, 0.95, 9.0], "600 K": [0.0079, 0.079, 0.78, 7.6], "900 K": [0.0067, 0.067, 0.67, 6.4]}, "third": {"300 K": [0.0052, 0.052, 0.52, 4.8], "600 K": [0.0041, 0.041, 0.4, 3.8], "900 K": [0.0033, 0.033, 0.33, 3.2]}}, "fermi_level_above_the_conduction_band_bottom_eV": {"300 K": [-0.16, -0.1, -0.04, 0.03], "600 K": [-0.38, -0.27, -0.15, -0.02], "900 K": [-0.62, -0.44, -0.26, -0.08]}, "conductivity_mass_in_electron_masses": {"300 K": [3.0, 3.0, 3.0, 3.2], "600 K": [3.8, 3.8, 3.8, 3.9], "900 K": [4.5, 4.5, 4.5, 4.7]}, "seebeck_mass_in_electron_masses": {"300 K": [8.1, 8.1, 8.1, 7.8], "600 K": [6.3, 6.3, 6.2, 5.9], "900 K": [5.1, 5.1, 5.0, 4.8]}, "highest_power_factor_over_relaxation_time_1e10_W_per_m_K2_s": {"300 K": 28, "600 K": 36, "900 K": 37}, "doping_at_that_power_factor_per_cm3": {"300 K": 1e+21, "600 K": 1e+21, "900 K": 1e+21}, "seebeck_coefficient_at_that_power_factor_microvolt_per_K": {"300 K": -177, "600 K": -224, "900 K": -248}, "gap_of_these_bands_eV": 3.43}, "ground_state": {"method": "r²SCAN", "program": "dft", "energy_above_hull_meV_per_atom": 7, "magnetic_order": "none"}, "notes_on_the_results": {"notes": ["The bands are r²SCAN's, corrected by a fit to HSE06's own levels at 44 k-points. Near the edges the fit misses a point that is left out of it by about 6 meV, on average.", "The bands have a gap of 3.43 eV, against a gap of 2.59 eV in r²SCAN with spin–orbit coupling.", "Within 0.3 eV of their bottom, the conduction bands have minima at a point near k = (−0.29, 0.35, 0.02) (2 valleys), at the zone-boundary point k = (0, 0, 0.5) (one valley, 0.01 eV higher), at a point near k = (0.25, 0.29, −0.15) (2 valleys, 0.02 eV higher), at the zone-boundary point k = (0, 0, 0.5) (one valley, 0.04 eV higher) and further off at other points. Here k is in the reciprocal axes of the conventional cell. Valleys with a barrier of under 15 meV between them count as one. Where two bands cross, the interpolation can make the crossing look like a valley.", "The sums count the calculated bands' states within 1.2 eV of the band edges, with BoltzTraP2's limit on the Fermi function's argument (fd._FD_XMAX) set to 60. For the second set, our script finds the mean squared velocity at each energy in bins of 0.005 meV, on up to eight randomly shifted k-meshes.", "BoltzTraP2 interpolated the bands from 2,008 k-points that symmetry leaves distinct, and misses further points near the edges by about 1 meV. The crystal's lattice planes lie up to 8.3 Å apart, so each k-point near a band edge was put on a line of 12 across the zone, at right angles to those planes. As a check, the sums were repeated with lines of half as many, and with a Fourier series that is smoother from one line to the next, each time with other random shifts. That changes the given tables of Seebeck coefficients and conductivities by 2% or less, with a coefficient's size taken as at least 86 μV/K and at most 500.", "The highest power factor is sought among the dopings of 10¹⁷ to 10²¹ per cm³ that give the coefficient the carriers' own sign, and leave the Fermi level within 0.5 eV of the gap. At 300, 600 and 900 K it is still rising at one of those limits."]}, "run_times": {"this_property": ["r²SCAN+SOC single point with band energies, 11 runs (18 atoms, 48 k-points): from 13 s (bands at 14 k-points) to 1.9 min (bands at 86 k-points) on 16 vCPUs, summing to 6.8 min.", "Gaussian-process model of a hybrid's correction to the bands, 3 runs: 3 to 4 s each on 4 vCPUs (AMD EPYC), summing to 10 s.", "HSE06+SOC single point with band energies, 3 runs (18 atoms, 24 k-points, light settings): from 69 s (bands at 9 k-points) to 2.6 min (bands at 12 k-points) on 16 vCPUs, summing to 5.2 min.", "r²SCAN+SOC single point with band energies, 16 runs (18 atoms, 48 k-points): from 35 s (bands at 92 k-points) to 5.1 min (bands at 91 k-points) on 16 vCPUs (Intel Xeon), summing to 30 min.", "BoltzTraP2, band interpolation and Boltzmann transport, 3 runs (18 atoms, 11 bands): from 33 s (1,423 irreducible k-points) to 60 s (2,008 irreducible k-points) on 4 vCPUs (AMD EPYC), summing to 2.2 min.", "BoltzTraP2, band interpolation and search for valleys (18 atoms, 11 bands, 553 irreducible k-points): 7 s on 4 vCPUs (AMD EPYC).", "Together these used 11 vCPU-hours."]}}